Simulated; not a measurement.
{"formula": "LaCo2Sb2", "space_group": "P4/nmm", "property": "plasma frequency and Fermi velocity", "method": {"name": "r²SCAN", "program": "The DFT code and BoltzTraP2 26.3.1", "known_error": "In our tests on 28 metals, its plasma frequencies missed the measured ones by 13% in the median and were mostly too high, most of all in the magnets Fe and FeSn, at 1.7 and 2.6 times the measured."}, "notes": ["BoltzTraP2 interpolated the bands from 660 irreducible k-points. The sums over the Fermi surface are at 300 K, without spin–orbit coupling. The plasma frequency is Drude's, unscreened. All electrons are taken to have one mean free path λ, which isn't calculated. Correlations that make electrons heavier are left out.", "These are the figures of the magnetic order that is given, and can change much with that order.", "The remaining notes are on the crystal's structure and ground state.", "r²SCAN puts the magnetic metals Cr, Fe and Co too low in energy beside many of their compounds, so one that has been made can seem unstable, most of all where that element is among its competing phases.", "r²SCAN can give a metal moments that are too large, or that the real one lacks, and can choose the wrong order."], "caution": "The crystal's structure or ground state is in some doubt; see the notes after the results.", "structure": {"origin_choice": 2, "cell": {"a": 4.475, "c": 9.945}, "sites": [["La", "2c", 0.25, 0.25, 0.2418], ["Co", "2a", 0.75, 0.25, 0], ["Co", "2c", 0.25, 0.25, 0.6166], ["Sb", "2b", 0.75, 0.25, 0.5], ["Sb", "2c", 0.25, 0.25, 0.8708]], "relaxed_in": "r²SCAN", "starting_structure": "a calculated one from the Open Quantum Materials Database"}, "values": {"plasma_frequency_eV": 3.63, "rms_fermi_velocity_1e5_m_per_s": 4.09, "resistivity_times_mean_free_path_1e-16_ohm_m2": 16.2, "lowest_plasma_frequency_eV": 2.64, "highest_plasma_frequency_eV": 4.03, "resistivity_times_mean_free_path_along_best_axis_1e-16_ohm_m2": 13.4, "resistivity_times_mean_free_path_along_worst_axis_1e-16_ohm_m2": 28.4, "spin_polarisation_of_current_percent": 32}, "ground_state": {"method": "r²SCAN", "program": "dft", "energy_above_hull_meV_per_atom": 152, "magnetic_order": "ferromagnetic", "kind_of_order_is_decided_in_this_method": false}, "notes_on_the_results": {"notes": ["The plasma frequency is 4.03 eV in the ab plane and 2.64 along c, with a root mean square of 3.63.", "The resistivity times λ is 13.4 × 10⁻¹⁶ Ω m² in the ab plane and 28.4 along c, with a harmonic mean of 16.2.", "The mean plasma frequency is 2.94 eV for the majority spin and 2.12 eV for the minority spin, which add in squares. In these sums the two spins have 0.27 and 0.33 states per eV and atom, with root-mean-square velocities of 4.97 and 3.22 × 10⁵ m/s. With one relaxation time, the current's spin polarisation is 32%, in favour of the majority spin.", "The remaining notes are on the crystal's structure and ground state.", "The magnetic order is undecided, since the lowest states are too close to rank with confidence."]}, "run_times": {"this_property": ["r²SCAN single point with band energies, 7 runs (10 atoms, 486 k-points, spin-polarised): from 18 s (bands at 50 k-points) to 52 s (bands at 320 k-points) on 16 vCPUs (AMD EPYC), summing to 4.3 min.", "BoltzTraP2, band interpolation and Boltzmann transport, 4 runs (10 atoms): from 7 s (13 bands, 50 irreducible k-points) to 12 s (14 bands, 660 irreducible k-points) on 4 vCPUs (AMD EPYC), summing to 36 s.", "Together these used 71 vCPU-minutes."]}}